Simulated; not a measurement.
{"formula": "Ba8Bi4O17", "space_group": "Cm", "property": "band gap", "method": {"name": "HSE06, without phonons or spin–orbit coupling, but for the values that name the coupling", "program": "dft", "known_error": "In our tests on 150 semiconductors to which it gave 1 to 4 eV, HSE06 missed the measured gap by 0.3 eV on average, and was up to about 1 eV too narrow in ionic ones."}, "notes": ["The change that spin–orbit coupling makes to the gap is from HSE06 made self-consistent with it.", "Coordinates of k are in the reciprocal axes of the conventional cell."], "caution": "The crystal's structure or ground state is in some doubt; see the notes after the results.", "values": {"band_gap_eV": 1.9, "gap_type": "direct", "valence_top_at": "zone-boundary point k = (0, 0, 0.5)", "conduction_bottom_at": "zone-boundary point k = (0, 0, 0.5)", "least_direct_gap_eV": 1.9, "band_gap_with_spin_orbit_eV": 1.87, "least_direct_gap_with_spin_orbit_eV": 1.87}, "structure": {"cell": {"a": 19.806, "b": 8.801, "c": 6.284, "beta": 107.24}, "sites": [["Ba", "2a", 0, 0, 0], ["Ba", "2a", 0.3643, 0, 0.3025], ["Ba", "4b", 0.0204, 0.2381, 0.5123], ["Ba", "4b", 0.1906, 0.2364, 0.1719], ["Ba", "4b", 0.3287, 0.2563, 0.7841], ["Bi", "2a", 0.1789, 0, 0.654], ["Bi", "2a", 0.514, 0, 0.0137], ["Bi", "2a", 0.6747, 0, 0.6546], ["Bi", "2a", 0.8414, 0, 0.3322], ["O", "2a", 0.1116, 0, 0.3262], ["O", "2a", 0.0905, 0, 0.7783], ["O", "2a", 0.2663, 0, 0.5264], ["O", "2a", 0.25, 0, 0.9778], ["O", "2a", 0.459, 0, 0.6762], ["O", "2a", 0.5703, 0, 0.3655], ["O", "2a", 0.6081, 0, 0.94], ["O", "2a", 0.7398, 0, 0.4316], ["O", "2a", 0.7791, 0, 0.984], ["O", "2a", 0.8899, 0, 0.6787], ["O", "2a", 0.9431, 0, 0.3054], ["O", "4b", 0.1758, 0.2428, 0.6555], ["O", "4b", 0.331, 0.2674, 0.3358], ["O", "4b", 0.4658, 0.1976, 0.0674]], "relaxed_in": "r²SCAN", "starting_structure": "a calculated one from the Materials Project"}, "ground_state": {"method": "r²SCAN", "program": "dft", "energy_above_hull_meV_per_atom": 10, "band_gap_eV": 1.31, "band_gap_with_spin_orbit_eV": 1.29, "magnetic_order": "none"}, "notes_on_the_results": {"notes": ["The remaining notes are on the crystal's structure and ground state.", "The crystal's relaxation moved far from the starting structure."]}, "run_times": {"this_property": ["HSE06 single point with band energies (29 atoms, 32 k-points, bands at 3 k-points): 64 s on 32 vCPUs (AMD EPYC).", "HSE06 single point with band energies (29 atoms, 9 k-points, bands at 1 k-point): 26 s on 16 vCPUs (AMD EPYC).", "HSE06+SOC single point with band energies (29 atoms, 9 k-points, bands at 1 k-point): 2.0 min on 32 vCPUs (AMD EPYC).", "Together these used 1.7 vCPU-hours."]}}